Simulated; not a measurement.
{"formula": "V2Pd5Au", "space_group": "Pbam", "property": "relaxed structure and formation energy", "method": {"name": "r²SCAN", "program": "dft", "known_error": "On magnetic metals in our tests, it missed measured formation enthalpies by 0.08 eV per atom and volumes by 2% on average. Its competing phases and elements may have used any of our builds. Put on one zero, their energies agreed within 0.13 meV per atom in nine of ten, but about one magnetic run in fifty ended in another state."}, "notes": ["A learned potential took the relaxation's first steps, and DFT finished it. No distortion of lower symmetry was looked for, except any that an order of spins or orbitals brings, so the crystal may be unstable against one.", "The values with spin–orbit coupling rest on a further run, with no atom moved and the spins started along c. All the others leave it out.", "The hull is built from a list of measured and predicted phases of these elements, in the same method. Most of those were relaxed by a learned potential and then loosely by DFT, which in a few left the potential's cell as it was.", "In our tests the cohesive energies of 22 transition metals missed by 0.4 eV per atom on average, and a compound carries its elements' errors in proportion.", "The states at the Fermi level are averaged over about 0.1 eV.", "A label such as Pd1 counts that element's sites, in the structure's order.", "The formation energy is relative to bcc V, fcc Pd (ferromagnetic in r²SCAN, unlike the real metal; the moments lower that metal by about 10 meV per Pd atom) and fcc Au.", "Our list of phases has no other structure of this formula, so none was compared.", "r²SCAN can give a metal moments that are too large, or that the real one lacks, and can choose the wrong order."], "structure": {"cell": {"a": 5.516, "b": 11.043, "c": 3.949}, "sites": [["V", "4g", 0.231, 0.1287, 0], ["Pd", "2b", 0, 0, 0.5], ["Pd", "4g", 0.2408, 0.3739, 0], ["Pd", "4h", 0.0089, 0.7513, 0.5], ["Au", "2d", 0, 0.5, 0.5]], "relaxed_in": "r²SCAN", "before_relaxation": {"source": "a calculated one from the Alexandria database", "space_group": "Pbam", "cell": {"a": 5.56, "b": 11.123, "c": 3.944}, "sites": [["V", "4g", 0.2367, 0.1301, 0], ["Pd", "2b", 0, 0, 0.5], ["Pd", "4g", 0.2475, 0.3743, 0], ["Pd", "4h", 0.0058, 0.7511, 0.5], ["Au", "2d", 0, 0.5, 0.5]]}}, "values": {"formation_energy_eV_per_atom": -0.266, "energy_above_hull_meV_per_atom": 2, "cohesive_energy_eV_per_atom": 4.42, "band_gap_eV": 0.0, "states_at_fermi_level_per_eV_per_atom": 0.65, "unenhanced_sommerfeld_coefficient_mJ_per_K2_per_mol_of_atoms": 1.52, "density_g_per_cm3": 11.47, "volume_Å3_per_atom": 15.04, "magnetic_order": "antiferromagnetic", "kind_of_order_is_decided_in_this_method": true, "net_moment_μB_per_formula_unit": 0.0, "formation_energy_with_spin_orbit_eV_per_atom": -0.271, "band_gap_with_spin_orbit_eV": 0.0, "states_at_fermi_level_with_spin_orbit_per_eV_per_atom": 0.66, "dimensions_of_bonding": 3, "is_polar": false, "nearest_neighbours_Å": {"V–Pd": 2.7, "Pd–Au": 2.76}, "neighbours": {"V": "10 Pd at 2.70 to 2.82 Å and 2 Au at 2.85 Å [cuboctahedron]", "Pd1": "4 V at 2.75 Å, 6 Pd (2 at 2.75 and 4 at 2.81 Å) and 2 Au at 2.76 Å [cuboctahedron]", "Pd2": "4 V at 2.70 to 2.82 Å, 2 Au at 2.76 Å and 6 Pd (2 at 2.76, 2 at 2.78 and 2 at 2.81 Å) [cuboctahedron]", "Pd3": "4 V (2 at 2.72 and 2 at 2.79 Å), 7 Pd (1 at 2.75, 4 at 2.76 and 2 at 2.78 Å) and 1 Au at 2.77 Å [cuboctahedron]", "Au": "8 Pd (6 at 2.76 and 2 at 2.77 Å) and 4 V at 2.85 Å [cuboctahedron]"}, "shortest_distances_of_other_pairs_Å": {"V–V": 3.82, "Au–Au": 3.95}, "lowest_mixture_of_other_formulas": [{"formula": "VPd2", "space_group": "Immm", "share_of_atoms": 0.643, "formation_energy_eV_per_atom": -0.314, "structure_is_from": "the Materials Project"}, {"formula": "VPd6Au5", "space_group": "Immm", "share_of_atoms": 0.214, "formation_energy_eV_per_atom": -0.175, "structure_is_by_analogy": true}, {"formula": "VPd5Au2", "space_group": "I4/mmm", "share_of_atoms": 0.143, "formation_energy_eV_per_atom": -0.201, "structure_is_by_analogy": true}], "energy_above_that_mixture_meV_per_atom": 2}, "run_times": {"relaxation_and_ground_state": ["The learned potential PET-OMat, first guess at the structure, which DFT may not use (16 atoms): 11 s on 4 vCPUs (AMD EPYC).", "r²SCAN single point, 2 runs (16 atoms): 35 s (180 k-points, light settings) and 49 s (32 k-points, spin-polarised) on 4 vCPUs (Intel Xeon).", "r²SCAN single point, 21 runs (spin-polarised): from 9 s (16 atoms, 192 k-points, light settings) to 3.3 min (64 atoms, 48 k-points, light settings) on 16 vCPUs, summing to 19 min.", "r²SCAN relaxation, 4 runs (spin-polarised, 4 steps): from 16 s (16 atoms, 180 k-points) to 77 s (32 atoms, 200 k-points) on 16 vCPUs, summing to 3.0 min.", "r²SCAN single point with band energies (32 atoms, 200 k-points, bands at 114 k-points, spin-polarised): 3.5 min on 16 vCPUs (Intel Xeon).", "r²SCAN single point with density of states (32 atoms, 54 k-points, 432-point k-mesh for the density of states, spin-polarised): 53 s on 16 vCPUs (AMD EPYC).", "r²SCAN+SOC single point with density of states (32 atoms, 54 k-points, 432-point k-mesh for the density of states): 6.4 min on 16 vCPUs (Intel Xeon).", "Together these used 8.8 vCPU-hours."]}}